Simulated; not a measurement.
{"film": "Ir", "face": "Ir(100)", "precursor": "Ir(hfac)(CO)2", "co_reactants": ["HCOOH"], "abbreviations": {"Hhfac": "hexafluoroacetylacetone (enol), C5H2O2F6", "hfac": "hexafluoroacetylacetonate, C5HO2F6"}, "about": "A calculated cycle of thermal atomic layer deposition (ALD), in growth on one face of the film itself, so it says nothing of nucleation on another material. Its values are calculated, and use a measurement only where they say so. The precursor and the process may never have been tried, and volatility wasn't calculated. * marks an adsorbed species, (g) a gas and (s) a solid. Formulas show which atoms are joined, and no multiple bonds.", "caveat": "In rev-vdW-DF2's tests of this slab with Cl, CO and an adatom, a finer k-mesh than the energies' moved an energy of adsorption by up to 0.009 eV (0.5%), a wider cell (where the site was the same) by 0.02 eV (0.9%), and more held layers by 0.06 eV (3.3%), where the percentages are of those energies' mean size. This face is as it was cut. A real clean Ir(100) takes on a denser, nearly hexagonal top layer, which many adsorbates undo, and which wasn't calculated.", "series": ["Thermal ALD on Ir(100) with HCOOH, in which the metal's precursor changes", "Thermal ALD on Ir(100) from Ir(hfac)(CO)2, in which the co-reactant changes", "Thermal ALD from Ir(hfac)(CO)2 and HCOOH, in which the film or its face changes"], "conditions": "Ir(hfac)(CO)2 at 10 Pa for 2 s, then HCOOH at 100 Pa for 10 s, each followed by 5 s in vacuum.", "method": {"slab": "The slab was cut from the crystal at rev-vdW-DF2's lattice (a = 3.859 Å), and is 7.7 Å thick, with its lowest 60% of atoms held. In rev-vdW-DF2 its surface energy is 22% above that of the lowest face that was tried, (111).", "dft": "Plane-wave PAW DFT in our DFT code. Each adsorbed fragment and each step was calculated alone on a slab about 11 to 14 Å wide. Learned potentials proposed poses and paths, and rev-vdW-DF2 gave the structures and the adsorbates' harmonic vibrations. r²SCAN+rVV10, optB88-vdW and RPBE are single points on those. optB88-vdW is close kin to rev-vdW-DF2, so their agreement shows little. RPBE has no dispersion, and can leave a molecule unbound on those structures, which acts as a false barrier to its landing, so its kinetics means little for bulky precursors.", "network": "The steps were listed by rule: the loss of each ligand, the scissions of small fragments, chosen transfers of H and of ligands, and the ways to volatile products. A step outside that list may be faster. A metal complex or silane that any of our cycles doses is taken only in the pose in which it lands, even where a step makes it on the face. Some have a form that is lower by 0.2 to about 2 eV, so such a step can be far too slow. A larger ligand breaks down only by the one or two routes that a rough search with the learned potential PET-MAD found easiest, and takes H in one order. That choice matters: for one Ru precursor, adding other cycles' carbon fragments cut the growth 7 to 600 times, and the precursor's own deposition thousands of times.", "rates": "Harmonic transition-state theory, on the adsorbates' own modes less a saddle's lowest, with those under 50 cm⁻¹ raised to that, and ideal gases with their full entropy. There's no tunnelling, and equivalent paths count once. Diffusion and a molecule's landing in its adsorbed state are assumed to have no barrier. An atom joins or leaves a solid, with no barrier, as a bare adatom. On a flat face a lone one usually lies well above the solid, so the last ligand may leave more easily at a real step or island. A metal atom can also do so with one of the face's O, as at a kink, and in a further run with one halogen. Either can give etching, which may or may not be real. Where DFT's layers of a compound film's own elements, or of Al or Zn, gather into islands, atoms also pass straight between those and the solids, which can speed etching as well as growth, though a step's values are a lone adatom's. Other atoms first have to leave theirs.", "simulation": "Our own mean-field rate equations, with 15 sites a nm² and nothing fitted to measurements, ran from the clean face for up to 100 cycles. Residues can go on building up for thousands, so even a growth that isn't marked as still changing may later fall, or stop. By-products never return, one with a metal, Si or B but no C or H leaves no faster than its vapour pressure in that functional allows (where it isn't also a reactant, and the calculated solids and 100 Pa of O2 can make it up; RPBE's is often many powers of ten above the others', and can give false etching), and the face keeps its structure. In a cycle, residues stay on top and block the face, and a solid that their chemical potentials favour is only noted. The precursor was also run by itself, on the steps that all its cycles on this face share, and once more with its metal's carbides, nitrides, oxides and phosphides free to grow and one atomic layer of the film within reach. Any carbon of its own can also become graphite, with no barrier, in a third such run, and in no other. In those three its own O, and its N except on a nitride, are crowded as its other fragments are. No other solid has a surface of its own, so the model can miss the growth of an oxide that ends a real window. The cycles ended sooner only where they repeated exactly, or were very slow to integrate. Any others are marked as still changing if their deposit varied by over 5% plus 0.005 atoms a nm² in the last 30, unless they swing. A swing's mean can depend on the time steps. Bare foreign adatoms that are under 1e-20 a site name no solid, unless the face also holds islands of them, or bare carbon chains.", "crowding": "A fragment's binding weakens as in DFT's layers of it, or of one with the same two or more atoms other than H, and steeply beyond the densest, which a small cell can make too sharp for a large ligand. Any other, and NH3, is raised by the layer's spreading pressure times its van der Waals footprint, and if it's volatile by at most its binding. Any attraction in DFT's layers is left out, unless single atoms gather into islands. A gas with a calculated vapour pressure counts as volatile above 1e-4 Pa, a sharp switch that can itself start or stop the growth. Only this cycle's own layers lend their curves, so another cycle on this face may crowd the same fragment differently. A molecule that may lie on top of the layer takes almost no room, so one that evaporates slowly can pile up past a layer. A metal complex's saddle is raised as its reactants are, and any other by the mean of its two sides. There are no hydrogen bonds between unlike species, so NH3 and H2O are hindered too much. In 5678 of our rev-vdW-DF2 calculations of a fragment or a saddle in a layer of another, made after this rule was chosen, the mean rise was 0.52 eV, and 0.80 eV by this rule, whose mean error was 0.50 eV (77% of the rises' mean size). 40% of those layers were of O, CO, Cl or F, and 75% on pure metals. A full layer can jam, since a step's products need their whole size in it, which can give a false lack of growth. Growth can be very sensitive to those sizes: making one residue 7% smaller cut one cycle's a hundredfold, and giving fragments that differ only in H their own sizes, in place of one, moved some onsets by over 200 K, in several functionals alike. The model also assumes that H crowds only H, that bare metal atoms crowd only each other, that a co-reactant's own O, N, halogen, Si, B, Al or Zn species crowd only each other (but for O beside a halide or oxide precursor), and that all the rest crowd each other. In DFT's layers those groups do crowd each other. The assumption stands in for a real layer's defects and for reactions on top of it, so the groups' amounts can add up to more than a real face holds. One further run has a single group. Where a layer was calculated in two cells, and its lone fragment binds more strongly in the wider one than in the narrower, that gain is left out, as is any smaller repulsion."}, "checks_against_measurements": ["This model missed our pass mark against published processes (70% of each outcome right, and temperatures within 50 K, better than guessing their median and 75% in order). So did an earlier version, whose cases guided its changes. It ran at its own doses, on flat faces, and is fitted to no case, but wasn't built blind to any. Growth counted, self-limited or not, at any temperature that the paper tried, unless one foreign solid stayed favoured. The figures are rev-vdW-DF2's. Its new cases are too few for a pass. Of 6 processes that grew the metal, it grew it in 3, but all of those are just old cases with one more dose. In 6 that grew an oxide or a nitride, it grew no metal, but nothing else either. For 7 precursors, its temperatures of decomposition were a mean 219 K from the published ones (42% of the absolute temperature; +162 K with its sign), or 120 K (23%; +40 K) if their carbon can become graphite, against 85 K for guessing their median. Many of the published ones are only upper bounds, and one is disputed. On the old cases, which are no test of the changes, it grew the metal in 19 of the 24 that did (RPBE in 4, and rev-vdW-DF2 in 2 if every adsorbate crowds every other), and wrongly in 3 of the 11 that didn't. It was off by 78 K (16%; +58 K) in 18 lowest reported temperatures of growth, against 47 K for guessing, and by 267 K (50%; +255 K) in 8 of decomposition, or 126 K (24%; +37 K) with graphite, against 86 K. Temperatures outside 50 to 650 °C count as those ends, and without graphite 9 of the 15 precursors didn't decompose below 650 °C. Most of the processes that grew the metal burn the ligands of Ru, Rh or Ir, and none confirms the model's growth from a chloride, or of a silicide or an aluminide.", "The model also missed our pass mark on published processes for Co, Cu, Ni, Pt, W and four nitrides, with no silicide or aluminide among them. They were listed beforehand, but the model was then changed after runs on closely related cycles, and a few weren't calculated. In rev-vdW-DF2 it grew the metal in 13 of 15 that did (7 if every adsorbate crowds every other, and 4 in RPBE), though two of those were only a Cu precursor's own decomposition. The count stayed at 13 until more of nitrogen's steps were added, which made it 14, but that came after these results had been seen, so the gain is no test. It grew the metal in just 2 of 12 more that had been set aside as poorer tests. It grew a conducting nitride in 2 of 10 that did, and only from 450 °C. Of 28 that gave an oxide, another nitride or nothing, it wrongly grew the conductor in 11 (4 with that crowding), and nothing in 14. With O₂ or O₃ as the only co-reactant, all 12 processes of Co, Cu, Ni and W really gave oxides, but it gave the metal in 7. It was off by a mean 122 K (23% of the absolute temperature; +89 K with its sign) in 11 lowest reported temperatures of growth, most of all on the nitrides, against 79 K for guessing their median. In 11 temperatures of decomposition, many only bounds and none on Cu or Ni, it was off by 264 K (51%; +264 K), or 135 K (26%; +84 K) with graphite, against 66 K. Those figures count as 650 °C the 2 that didn't grow below that, and the 7 that didn't decompose (1 with graphite).", "Against the tabulated enthalpies of 26 whole reactions of 12 precursors (halides, carbonyls and RuO₄), for each molecule of precursor, the mean absolute error was 1.57 eV (47% of the mean size) in rev-vdW-DF2, 1.59 (47%) in r²SCAN+rVV10, 1.94 (57%) in optB88-vdW and 1.76 (52%) in RPBE. Every one was too far uphill in every method, so the methods' spread doesn't show this error. VASP repeated three of them in all but RPBE, and was a further 0.05 to 0.36 eV uphill (2% to 13% of the error). In rev-vdW-DF2, 93 differences between them of over 0.3 eV (5.1 on average) were 15% off, and 95% had the right sign. So rev-vdW-DF2 missed our pass mark (0.5 eV and 15%). For 3 that burn two precursors' ligands, the mean absolute error was 5.53 eV (8.9% of the mean size) in rev-vdW-DF2, 4.46 (7.1%) in r²SCAN+rVV10, 5.67 (9.1%) in optB88-vdW and 4.88 (7.8%) in RPBE. So rev-vdW-DF2 missed our pass mark (the same).", "Against 15 barriers of small molecules on Ru, Rh, Ir and NiAl, derived from measurements (three are those of functionals that match molecular beams, one of them RPBE), the mean absolute error was 0.41 eV (46% of the mean size) in rev-vdW-DF2, 0.50 (55%) in r²SCAN+rVV10, 0.35 (39%) in optB88-vdW and 0.16 (18%) in RPBE. On average rev-vdW-DF2 put the 7 from the gas 0.56 eV (77%) too low, the 5 splittings on the surface 0.29 eV (31%) too low and the 3 recombinations 0.28 eV (22%) too high. In rev-vdW-DF2, 29 differences between them of over 0.2 eV (0.87 on average) were 58% off, and 86% had the right sign. So rev-vdW-DF2 missed our pass mark (0.2 eV and 25%, with differences under 50% off and 85% right in sign). RPBE met it. Trends between faces are barely tested. No measured case had a halogen, a precursor or a large ligand, or was on Mo or a silicide.", "Against 9 binding energies of H, O and small molecules on Ru, Rh and Ir, derived from measurements, the mean absolute error was 0.33 eV (29% of the mean size) in rev-vdW-DF2, 0.49 (43%) in r²SCAN+rVV10, 0.33 (29%) in optB88-vdW and 0.29 (25%) in RPBE. In rev-vdW-DF2, all of them were too strong. RPBE's error is mostly that of NH₃ and two alkanes, which it binds too weakly or not at all. In rev-vdW-DF2, 7 differences between them of over 0.2 eV (0.61 on average) were 25% off, and 100% had the right sign. So rev-vdW-DF2 missed our pass mark (0.2 eV and 25%, with differences under 50% off and 85% right in sign). Trends between faces are barely tested. No measured case had a halogen, a precursor or a large ligand, or was on Mo or a compound."], "this_network": {"fragments": 60, "steps": {"with a saddle": 87, "with no saddle on their lowest proposed path": 3, "with an estimated top": 2, "dropped, since a fragment of theirs falls apart by itself": 2, "left out for want of a value": 1}, "layers": 13, "left_out": ["C2H5* → CH3* + CH2*"]}, "how_steps_are_given": "Each functional's list is the reaction energy and the barrier (electronic, in eV), and log10 of the rate constant per second at 200, 300 and 400 °C. All are for the bare face, and count from reactants that lie apart, so crowding changes them. A rate is the constant times each reactant's coverage, and a landing's is for one site at its dose's pressure. The bonds and the prefactor are rev-vdW-DF2's, and the prefactor goes with the electronic barrier at 300 °C. The lists of fastest steps rank only scissions, chosen transfers and desorption, and not additions or most other reverse steps, which may be faster.", "cycle": {"simulation": "rev-vdW-DF2's at 375 °C", "outcome": "self-limited growth, with solid C favoured", "its last cycle's balance for each Ir atom, to two figures, without traces but with side reactions, which an endless supply of gas can make huge": "Ir(hfac)(CO)2(g) + 62000 HCOOH(g) → Ir(s) + 57000 CO2(g) + 4800 CO(g) + 57000 H2(g) + 4800 H2O(g) + 6 HF(g)", "route": "One closed route along that cycle's net flows, for one unit of Ir. Others run beside it, so its net reaction needn't be the balance.", "net": {"reaction": "Ir(hfac)(CO)2(g) + 5 HCOOH(g) → Ir(s) + 2 CO2(g) + 10 CO(g) + 5/2 H2(g) + 6 HF(g)", "electronic energy, and free energy at 200, 300 and 400 °C with each gas at 1 bar, in eV": {"rev-vdW-DF2": [7.48, -4.0, -6.11, -8.21], "r²SCAN+rVV10": [8.57, -2.92, -5.02, -7.12], "optB88-vdW": [6.92, -4.56, -6.66, -8.76], "RPBE": [4.96, -6.52, -8.62, -10.73]}, "agreement": "The functionals agree on the sign at 300 °C, where they differ by up to 3.60 eV, or 55% of its mean size.", "by_other_methods": {"about": "Enthalpy at 298 K, partly from measurement. The gases and the solid's free atoms are in each method, in Gaussians, with rev-vdW-DF2's vibrations. The atoms condense by their elements' measured enthalpies of sublimation (CRC Handbook, 2000), and a compound forms from its elements in rev-vdW-DF2. It has no spin–orbit coupling, whose lowering of a heavy atom would put deposition further downhill. No rate or simulation uses it. Against the tabulated enthalpies of 12 reductions of gaseous halides and oxides by H₂, the mean absolute error was 0.46 eV (20% of the mean size) in ωB97M-V, 0.55 (23%) in ωB97M(2) and 0.35 (15%) in CCSD(T). So ωB97M-V missed our pass mark (0.5 eV and 15%). On the 26 reactions by which the slabs' methods were checked, the mean absolute error was 0.72 eV (21% of the mean size) in ωB97M-V, 0.85 (25%) in ωB97M(2) and 0.32 (9.4%) in CCSD(T). On the 3 that burn ligands, the mean absolute error was 1.68 eV (2.7% of the mean size) in ωB97M-V, 1.68 (2.7%) in ωB97M(2) and 0.32 (2.1%) in CCSD(T) (on the 1 that gave a value). No scored case had Rh or Ir.", "enthalpy_at_25_°C_eV": {"CCSD(T)": 2.43, "ωB97M-V": 3.23, "ωB97M(2)": 3.37}}}, "doses": [{"dose": "Ir(hfac)(CO)2", "sum": "Ir(hfac)(CO)2(g) → Ir(s) + 2 CO2(g) + HF(g) + 5 CF*", "steps": [{"step": "Ir(hfac)(CO)2(g) → Ir(hfac)(CO)2*", "rev-vdW-DF2": [-3.51, 0.0, 3.6, 3.5, 3.5], "r²SCAN+rVV10": [-4.24, 0.0, 3.6, 3.5, 3.5], "optB88-vdW": [-3.48, 0.0, 3.6, 3.5, 3.5], "RPBE": [-0.96, 0.0, 3.6, 3.5, 3.5]}, {"step": "Ir(hfac)(CO)2* → Ir(hfac)(CO)* + CO*, with no saddle by assumption", "note": "Many starts of Ir(hfac)(CO)2* fell apart as they relaxed on the learned potential PET-MAD, so the simulation lets it split and rejoin with no saddle, beside any path that has one. DFT didn't test that.", "reaction_energy_eV": {"r²SCAN+rVV10": -0.99, "optB88-vdW": -0.78, "RPBE": -0.8}}, {"step": "Ir(hfac)(CO)* → Ir(hfac)* + CO*", "rev-vdW-DF2": [0.02, 0.42, 8.1, 8.9, 9.5], "r²SCAN+rVV10": [-0.07, 0.46, 7.7, 8.6, 9.2], "optB88-vdW": [0.02, 0.38, 8.6, 9.3, 9.8], "RPBE": [0.12, 8.1, 8.9, 9.4], "bonds_at_the_saddle": "Ir–C 2.54 Å", "log10_prefactor": 12.6}, {"step": "Ir(hfac)* → Ir(CF3C(O)CC(CF3)O)* + H*", "rev-vdW-DF2": [-0.32, 0.82, 6.3, 7.6, 8.6], "r²SCAN+rVV10": [-0.35, 0.86, 5.9, 7.3, 8.3], "optB88-vdW": [-0.29, 0.88, 5.6, 7.0, 8.1], "RPBE": [0.74, 7.1, 8.3, 9.1], "bonds_at_the_saddle": "C–H 1.48 Å", "log10_prefactor": 14.8}, {"step": "Ir(CF3C(O)CC(CF3)O)* → Ir* + CF3C(O)CC(CF3)O*", "rev-vdW-DF2": [0.0, 3.1, 5.0, 6.3], "r²SCAN+rVV10": [-0.06, 1.08, 2.0, 4.0, 5.4], "optB88-vdW": [0.03, 0.89, 4.0, 5.7, 6.9], "RPBE": [0.08, 0.82, 4.8, 6.3, 7.4], "bonds_at_the_saddle": "Ir–O 2.90 Å", "log10_prefactor": 13.5}, {"step": "CF3C(O)CC(CF3)O* → CC(CF3)O* + CF3CO*", "rev-vdW-DF2": [-0.22, 0.98, 3.0, 4.7, 6.0], "r²SCAN+rVV10": [-0.14, 1.1, 1.7, 3.7, 5.1], "optB88-vdW": [-0.19, 0.95, 3.3, 5.0, 6.2], "RPBE": [-0.41, 0.9, 3.8, 5.4, 6.5], "bonds_at_the_saddle": "C–C 2.11 Å", "log10_prefactor": 13.3}, {"step": "CC(CF3)O* → CF3CO* + C*", "rev-vdW-DF2": [-0.89, 0.87, 4.0, 5.6, 6.7], "r²SCAN+rVV10": [-1.04, 0.9, 3.7, 5.4, 6.5], "optB88-vdW": [-0.82, 0.88, 3.9, 5.5, 6.7], "RPBE": [-0.73, 4.5, 6.0, 7.0], "bonds_at_the_saddle": "C–C 2.01 Å", "log10_prefactor": 13.2}, {"step": "CF3CO* → CCF3* + O*", "times": "2", "rev-vdW-DF2": [-0.25, 0.63, 6.6, 7.8, 8.6], "r²SCAN+rVV10": [-0.3, 0.69, 6.1, 7.3, 8.2], "optB88-vdW": [-0.22, 0.6, 7.0, 8.1, 8.8], "RPBE": [-0.25, 0.62, 6.8, 7.9, 8.7], "bonds_at_the_saddle": "O–C 2.03 Å", "log10_prefactor": 13.3}, {"step": "CCF3* → CCF2* + F*", "times": "2", "rev-vdW-DF2": [0.27, 1.05, 2.1, 4.1, 5.4], "r²SCAN+rVV10": [0.21, 1.12, 1.4, 3.4, 4.9], "optB88-vdW": [0.26, 1.02, 2.5, 4.3, 5.6], "RPBE": [1.16, 1.0, 3.1, 4.6], "bonds_at_the_saddle": "C–F 2.10 Å", "log10_prefactor": 13.3}, {"step": "CCF2* → CCF* + F*", "times": "2", "rev-vdW-DF2": [-0.26, 0.69, 5.6, 6.8, 7.7], "r²SCAN+rVV10": [-0.36, 0.71, 5.3, 6.6, 7.5], "optB88-vdW": [-0.33, 0.61, 6.5, 7.5, 8.3], "RPBE": [0.79, 4.5, 6.0, 7.0], "bonds_at_the_saddle": "C–F 1.83 Å", "log10_prefactor": 12.9}, {"step": "CCF* → CF* + C*", "times": "2", "rev-vdW-DF2": [-0.8, 0.99, 2.9, 4.7, 6.0], "r²SCAN+rVV10": [-0.94, 0.96, 3.2, 4.9, 6.2], "optB88-vdW": [-0.71, 1.05, 2.3, 4.2, 5.5], "RPBE": [-0.77, 0.99, 2.9, 4.7, 6.0], "bonds_at_the_saddle": "C–C 1.92 Å", "log10_prefactor": 13.4}, {"step": "C* + F* → CF*", "times": "3", "rev-vdW-DF2": [0.0, 1.31, -0.9, 1.5, 3.2], "r²SCAN+rVV10": [1.54, -3.4, -0.5, 1.5], "optB88-vdW": [0.03, 1.32, -1.0, 1.5, 3.2], "RPBE": [-0.1, 1.24, -0.1, 2.2, 3.8], "bonds_at_the_saddle": "C–F 1.84 Å", "log10_prefactor": 13.0}, {"step": "Ir* → Ir(s)", "reaction_energy_eV": {"rev-vdW-DF2": -0.85, "r²SCAN+rVV10": -0.91, "optB88-vdW": -0.74, "RPBE": -0.7}}, {"step": "CO* + O* → CO2*", "times": "2", "rev-vdW-DF2": [0.86, 0.95, 2.3, 4.0, 5.2], "r²SCAN+rVV10": [0.84, 1.04, 1.4, 3.3, 4.6], "optB88-vdW": [0.95, 1.0, 1.4, 3.2, 4.5], "RPBE": [1.14, 1.14, -0.6, 1.6, 3.1], "bonds_at_the_saddle": "C–O 1.71 Å", "log10_prefactor": 12.4}, {"step": "CO2* → CO2(g)", "times": "2", "rev-vdW-DF2": [0.3, 0.3, 13.0, 13.1, 13.1], "r²SCAN+rVV10": [0.59, 0.59, 10.5, 11.6, 12.3], "optB88-vdW": [0.24, 0.24, 13.0, 13.1, 13.1], "RPBE": [-0.64, 0.0, 13.0, 13.1, 13.1], "log10_prefactor": 15.7}, {"step": "H* + O* → OH*", "rev-vdW-DF2": [-0.02, 0.82, 5.0, 6.5, 7.5], "r²SCAN+rVV10": [-0.02, 0.93, 3.8, 5.5, 6.7], "optB88-vdW": [-0.04, 0.86, 4.6, 6.1, 7.2], "RPBE": [-0.07, 0.84, 4.8, 6.2, 7.3], "bonds_at_the_saddle": "O–H 1.40 Å", "log10_prefactor": 13.6}, {"step": "OH* + F* → HF* + O*", "note": "Its lowest proposed path had no saddle. Any further barrier is the height of a pose on that path over the lowest one.", "rev-vdW-DF2": [0.49, 0.49, 10.2, 11.0, 11.6], "r²SCAN+rVV10": [0.72, 0.72, 7.2, 8.5, 9.5], "optB88-vdW": [0.51, 0.51, 10.1, 10.9, 11.5], "RPBE": [0.22, 0.22, 13.0, 13.1, 13.1], "log10_prefactor": 15.3}, {"step": "HF* → HF(g)", "rev-vdW-DF2": [0.18, 0.18, 11.1, 11.3, 11.4], "r²SCAN+rVV10": [0.25, 0.25, 10.4, 10.7, 10.9], "optB88-vdW": [0.2, 0.2, 10.9, 11.1, 11.3], "RPBE": [0.04, 0.04, 12.6, 12.5, 12.5], "log10_prefactor": 12.9}]}, {"dose": "HCOOH", "sum": "5 HCOOH(g) + 5 CF* → 10 CO(g) + 5/2 H2(g) + 5 HF(g)", "steps": [{"step": "HCOOH(g) → HCOOH*", "times": "5", "rev-vdW-DF2": [-0.85, 0.0, 5.1, 5.0, 5.0], "r²SCAN+rVV10": [-1.06, 0.0, 5.1, 5.0, 5.0], "optB88-vdW": [-0.87, 0.0, 5.1, 5.0, 5.0], "RPBE": [-0.2, 0.0, 3.3, 3.1, 3.0]}, {"step": "HCOOH* → COOH* + H*", "times": "5", "rev-vdW-DF2": [-0.95, 0.38, 8.9, 9.5, 10.0], "r²SCAN+rVV10": [-1.14, 0.36, 9.1, 9.7, 10.1], "optB88-vdW": [-0.88, 0.44, 8.4, 9.0, 9.5], "RPBE": [-0.8, 0.53, 7.3, 8.2, 8.8], "bonds_at_the_saddle": "C–H 1.18 Å", "log10_prefactor": 12.9}, {"step": "COOH* → CO* + OH*", "times": "5", "rev-vdW-DF2": [-0.66, 0.54, 8.2, 9.1, 9.8], "r²SCAN+rVV10": [-0.76, 0.6, 7.6, 8.7, 9.4], "optB88-vdW": [-0.71, 0.5, 8.6, 9.5, 10.1], "RPBE": [-0.71, 0.51, 8.5, 9.4, 10.1], "bonds_at_the_saddle": "C–O 1.69 Å", "log10_prefactor": 13.9}, {"step": "CF* → C* + F*", "times": "5", "rev-vdW-DF2": [0.0, 1.31, -0.5, 1.9, 3.5], "r²SCAN+rVV10": [1.4, -1.5, 1.1, 2.9], "optB88-vdW": [-0.03, 1.28, -0.3, 2.1, 3.7], "RPBE": [0.1, 1.34, -0.9, 1.6, 3.3], "bonds_at_the_saddle": "C–F 1.84 Å", "log10_prefactor": 13.4}, {"step": "OH* + F* → HF* + O*", "times": "5", "values": "as above"}, {"step": "HF* → HF(g)", "times": "5", "values": "as above"}, {"step": "C* + O* → CO*", "times": "5", "rev-vdW-DF2": [-0.7, 1.42, -2.4, 0.2, 2.1], "r²SCAN+rVV10": [-0.64, 1.54, -3.7, -0.9, 1.2], "optB88-vdW": [-0.81, 1.34, -1.6, 0.9, 2.7], "RPBE": [-1.04, 1.44, -2.6, 0.1, 2.0], "bonds_at_the_saddle": "C–O 2.00 Å", "log10_prefactor": 12.7}, {"step": "CO* → CO(g)", "times": "10", "rev-vdW-DF2": [2.24, 2.24, -7.5, -3.5, -0.7], "r²SCAN+rVV10": [2.48, 2.48, -10.0, -5.6, -2.5], "optB88-vdW": [2.2, 2.2, -7.1, -3.2, -0.4], "RPBE": [1.87, 1.87, -3.6, -0.3, 2.0], "log10_prefactor": 16.2}, {"step": "2 H* → H2*, with no saddle by assumption", "times": "5/2", "note": "Many starts of H2* fell apart as they relaxed on the learned potential PET-MAD, so the simulation lets it split and rejoin with no saddle, beside any path that has one. DFT didn't test that.", "reaction_energy_eV": {"rev-vdW-DF2": 1.24, "r²SCAN+rVV10": 1.51, "optB88-vdW": 1.13, "RPBE": 1.04}}, {"step": "H2* → H2(g)", "times": "5/2", "rev-vdW-DF2": [0.05, 0.05, 11.7, 11.6, 11.6], "r²SCAN+rVV10": [0.07, 0.07, 11.5, 11.5, 11.4], "optB88-vdW": [0.06, 0.06, 11.5, 11.5, 11.5], "RPBE": [-0.03, 0.0, 12.6, 12.3, 12.2], "log10_prefactor": 12.1}]}]}, "competing_reactions": {"fastest_steps_of_each_reactant_and_ligand": {"Ir(hfac)(CO)2*": [{"step": "Ir(hfac)(CO)2* → Ir(hfac)(CO)* + CO*, with no saddle by assumption", "values": "as above"}, {"step": "Ir(hfac)(CO)2* → Ir(hfac)(CO)* + CO*", "rev-vdW-DF2": [11.3, 11.5, 11.7], "r²SCAN+rVV10": [-0.99, 0.11, 11.6, 11.8, 12.0], "optB88-vdW": [-0.78, 0.13, 11.4, 11.7, 11.8], "RPBE": [-0.8, 0.12, 11.5, 11.7, 11.9], "bonds_at_the_saddle": "Ir–C 2.52 Å", "log10_prefactor": 12.8}, {"step": "Ir(hfac)(CO)2* → Ir(CF3C(O)CC(CF3)O)(CO)2* + H*", "rev-vdW-DF2": [0.6, 7.8, 8.7, 9.3], "r²SCAN+rVV10": [-0.55, 0.55, 8.3, 9.1, 9.7], "optB88-vdW": [-0.33, 0.74, 6.4, 7.5, 8.3], "RPBE": [-0.29, 5.4, 6.7, 7.6], "bonds_at_the_saddle": "C–H 1.50 Å", "log10_prefactor": 14.0}, {"step": "Ir(hfac)(CO)2* → Ir(hfac)(CO)2(g)", "rev-vdW-DF2": [3.51, 3.51, -18.6, -12.1, -7.6], "r²SCAN+rVV10": [4.24, 4.24, -26.4, -18.6, -13.1], "optB88-vdW": [3.48, 3.48, -18.3, -11.9, -7.4], "RPBE": [0.96, 0.96, 8.5, 10.3, 11.5], "log10_prefactor": 18.8}], "HCOOH*": [{"step": "hfac* + HCOOH* → Hhfac* + HCOO*", "rev-vdW-DF2": [-0.66, 0.16, 11.3, 11.4, 11.5], "r²SCAN+rVV10": [-0.75, 0.14, 11.4, 11.5, 11.6], "optB88-vdW": [-0.67, 0.13, 11.6, 11.7, 11.7], "RPBE": [-0.44, 0.45, 8.2, 8.8, 9.3], "bonds_at_the_saddle": "O–H 1.23 Å, O–H 1.20 Å", "log10_prefactor": 12.8}, {"step": "HCOOH* → HCOO* + H*", "rev-vdW-DF2": [-0.8, 0.33, 10.6, 11.0, 11.3], "r²SCAN+rVV10": [-0.95, 0.35, 10.3, 10.7, 11.1], "optB88-vdW": [-0.8, 0.3, 10.9, 11.2, 11.5], "RPBE": [-0.62, 0.32, 10.7, 11.0, 11.3], "bonds_at_the_saddle": "O–H 1.85 Å", "log10_prefactor": 13.9}, {"step": "HCOOH* → HCO* + OH*", "rev-vdW-DF2": [-0.74, 0.23, 9.6, 9.9, 10.2], "r²SCAN+rVV10": [-0.94, 0.19, 9.9, 10.2, 10.5], "optB88-vdW": [-0.69, 0.23, 9.6, 9.9, 10.2], "RPBE": [-0.32, 0.49, 6.7, 7.6, 8.2], "bonds_at_the_saddle": "C–O 1.87 Å", "log10_prefactor": 11.9}, {"step": "HCOOH* → HCOOH(g)", "rev-vdW-DF2": [0.85, 0.85, 7.8, 9.3, 10.3], "r²SCAN+rVV10": [1.06, 1.06, 5.6, 7.4, 8.7], "optB88-vdW": [0.87, 0.87, 7.6, 9.1, 10.1], "RPBE": [0.2, 0.2, 13.0, 13.1, 13.1], "log10_prefactor": 16.7}], "CO*": [{"step": "CO* → CO(g)", "values": "as above"}, {"step": "CO* → C* + O*", "rev-vdW-DF2": [0.7, 2.12, -10.3, -6.5, -3.8], "r²SCAN+rVV10": [0.64, 2.19, -11.0, -7.1, -4.3], "optB88-vdW": [0.81, 2.15, -10.7, -6.8, -4.0], "RPBE": [1.04, 2.48, -14.2, -9.7, -6.5], "bonds_at_the_saddle": "C–O 2.00 Å", "log10_prefactor": 12.1}], "hfac*": [{"step": "hfac* + HCOOH* → Hhfac* + HCOO*", "values": "as above"}, {"step": "hfac* → CHC(CF3)O* + CF3CO*", "rev-vdW-DF2": [-0.63, 0.58, 7.2, 8.2, 9.0], "r²SCAN+rVV10": [-0.76, 0.59, 7.1, 8.1, 8.9], "optB88-vdW": [-0.58, 0.59, 7.1, 8.2, 8.9], "RPBE": [-0.61, 0.5, 8.1, 9.0, 9.6], "bonds_at_the_saddle": "C–C 2.03 Å", "log10_prefactor": 13.3}, {"step": "hfac* → CF3C(O)CC(CF3)O* + H*", "rev-vdW-DF2": [-0.17, 0.81, 5.9, 7.2, 8.1], "r²SCAN+rVV10": [-0.36, 0.73, 6.8, 7.9, 8.7], "optB88-vdW": [-0.08, 0.91, 4.9, 6.4, 7.4], "RPBE": [-0.03, 0.89, 5.2, 6.6, 7.6], "bonds_at_the_saddle": "C–H 1.36 Å", "log10_prefactor": 14.4}]}, "the_precursor_alone": {"about": "One dose and purge of the precursor on the clean face at 400 °C, in rev-vdW-DF2's simulation.", "gases_given_off_less_taken_up_per_nm2": {"CO2(g)": 4.1, "Ir(hfac)(CO)2(g)": -2.1, "HF(g)": 2.1, "CO(g)": 0.13}, "left_on_each_nm2": {"CF*": 10}, "one_of_its_routes": "Ir(hfac)(CO)2(g) → Ir(s) + 2 CO2(g) + HF(g) + 5 CF*", "steps": [{"step": "Ir(hfac)(CO)2(g) → Ir(hfac)(CO)2*", "values": "as above"}, {"step": "Ir(hfac)(CO)2* → Ir(hfac)(CO)* + CO*, with no saddle by assumption", "values": "as above"}, {"step": "Ir(hfac)(CO)* → Ir(hfac)* + CO*", "values": "as above"}, {"step": "Ir(hfac)* → Ir(CF3C(O)CC(CF3)O)* + H*", "values": "as above"}, {"step": "Ir(CF3C(O)CC(CF3)O)* → Ir* + CF3C(O)CC(CF3)O*", "values": "as above"}, {"step": "CF3C(O)CC(CF3)O* → CC(CF3)O* + CF3CO*", "values": "as above"}, {"step": "CC(CF3)O* → CF3CO* + C*", "values": "as above"}, {"step": "CF3CO* → CCF3* + O*", "times": "2", "values": "as above"}, {"step": "CCF3* → CCF2* + F*", "times": "2", "values": "as above"}, {"step": "CCF2* → CCF* + F*", "times": "2", "values": "as above"}, {"step": "CCF* → CF* + C*", "times": "2", "values": "as above"}, {"step": "CO* + O* → CO2*", "times": "2", "values": "as above"}, {"step": "CO2* → CO2(g)", "times": "2", "values": "as above"}, {"step": "C* + F* → CF*", "times": "3", "values": "as above"}, {"step": "F* + H* → HF*", "rev-vdW-DF2": [0.46, 0.9, 4.2, 5.8, 7.0], "r²SCAN+rVV10": [0.71, 1.11, 1.9, 3.9, 5.4], "optB88-vdW": [0.47, 0.92, 4.0, 5.6, 6.8], "RPBE": [0.82, 5.1, 6.5, 7.6], "bonds_at_the_saddle": "F–H 1.29 Å", "log10_prefactor": 13.7}, {"step": "HF* → HF(g)", "values": "as above"}, {"step": "Ir* → Ir(s)", "values": "as above"}]}, "by_thermodynamics": {"about": "Each reactant's most favourable overall reaction by itself or with the film, whatever its rate, among the calculated solids and this network's gases, by rev-vdW-DF2's free energy at 300 °C.", "Ir(hfac)(CO)2": {"reaction": "Ir(hfac)(CO)2(g) → 5/6 IrF6(s) + 1/6 Ir(s) + 5 C(s) + 2 CO2(g) + HF(g)", "electronic energy, and free energy at 200, 300 and 400 °C with each gas at 1 bar, in eV": {"rev-vdW-DF2": [-0.59, -1.8, -2.03, -2.26], "r²SCAN+rVV10": [-0.62, -1.82, -2.05, -2.28], "optB88-vdW": [-0.9, -2.1, -2.33, -2.56], "RPBE": [0.02, -1.19, -1.42, -1.65]}, "agreement": "The functionals agree on the sign at 300 °C, where they differ by up to 0.91 eV, or 46% of its mean size."}, "HCOOH": {"reaction": "HCOOH(g) → 3/4 CO2(g) + 1/4 CH4(g) + 1/2 H2O(g)", "electronic energy, and free energy at 200, 300 and 400 °C with each gas at 1 bar, in eV": {"rev-vdW-DF2": [-0.48, -0.78, -0.84, -0.9], "r²SCAN+rVV10": [-0.51, -0.81, -0.87, -0.93], "optB88-vdW": [-0.5, -0.8, -0.86, -0.92], "RPBE": [-0.62, -0.92, -0.98, -1.04]}, "agreement": "The functionals agree on the sign at 300 °C, where they differ by up to 0.14 eV, or 16% of its mean size."}}, "decomposition_in_the_gas": {"method": "Single points in Gaussian bases in our DFT code, on PBE0-D3(BJ) structures, for the single steps that a search with the learned potential OrbMol-v2 found likeliest. Saddles have transition-state theory's rates, and bonds that break without one a ceiling, from rejoining at every collision. The rates are for 10 Pa of the vapour in 100 Pa of N2, and are forward ones alone, so less is lost where the products rejoin. Surfaces, chains and routes of several steps aren't counted, and can be far faster. Against 5 measured rates of silanes' and aluminium alkyls' eliminations at high pressure, the rates were off by a mean factor of 18.1 in ωB97M-V, 19.8 in PBE0-D3(BJ) and 86.0 in r²SCAN-D4. As free-energy barriers, in ωB97M-V, 8 differences between them of over 0.2 eV (0.68 on average) were 29% off, and 100% had the right sign. So ωB97M-V missed our pass mark (tenfold, with differences under 50% off and 85% right in sign). No transition metal's rate was checked, nor the slowing at low pressure. These rates aren't in the simulation.", "Ir(hfac)(CO)2": {"fastest_at_400_°C": "Ir(hfac)(CO)2 → Ir(hfac)(CO) + CO", "log10 of a ceiling on the calculated channels' forward rate per second at 200, 300 and 400 °C": {"ωB97M-V": [-11.9, -6.6, -2.9], "PBE0-D3(BJ)": [-14.6, -9.0, -4.9], "r²SCAN-D4": [-12.3, -7.7, -4.5], "ωB97M(2)": [-13.8, -8.2, -4.3], "CCSD(T)": [-13.0, -7.5, -3.6]}}, "HCOOH": {"fastest_at_400_°C": "HCOOH → H2O + CO", "log10 of the calculated channels' forward rate per second at 200, 300 and 400 °C": {"ωB97M-V": [-18.4, -13.1, -9.4], "PBE0-D3(BJ)": [-18.0, -12.8, -9.1], "r²SCAN-D4": [-16.7, -11.7, -8.2], "ωB97M(2)": [-18.3, -13.0, -9.3], "CCSD(T)": [-18.4, -13.1, -9.3]}}}}, "simulated_growth": {"about": "Simulated every 25 °C. Growth is the metal's atoms a nm² in the last cycle, and counts from 0.15. It's unlimited, as in chemical vapour deposition, if it's over 30 or if a dose of the precursor by itself still deposits over a quarter as much after 200 to 1,900 s of it, on the shared steps, which lack any traps or routes that this cycle's add. That deposit may then still be changing, by tenfold or more. What one reactant deposits otherwise is named at about that share, and etching is a net loss of the metal. Such rates assume an endless supply of gas. Self-limited growth needn't be saturated, since the cycle may clear the residues that stop a reactant by itself. A window is where growth is self-limited, the metal's share of the deposit is within 9 at.% of the film's, the precursor doesn't go on depositing with its residues, and no foreign solid is named. One is named only if it's favoured at the end of every dose (in unlimited growth, of the precursor's), among the elements and the incomplete set of compounds, nearly all binary, that were calculated. The face also has to hold over one atom a nm² of each of its foreign elements, even if only in whole ligands, so a solid may be favoured within a window too. Of several, the one that gains most for each of its atoms is named, though another may be more stable. Where the cycles swing, and no solid passes that test in all of them, one that passes it in over half of them is named. All four functionals put every checked deposition from a halide, a carbonyl or RuO4 too far uphill, by about half of its enthalpy's mean size, so a lack of growth, or etching, may be false even where they agree.", "doubt": "The precursor's carbon has no sink in the model's main runs, so any that stays shuts the face, and limits the growth by assumption. A lack of deposition by the precursor alone, or a window's upper end, is therefore no sign that it's stable. In the other limit, if its carbon can also become graphite with no barrier, which may be too easy, the precursor alone still stops up to 650 °C in rev-vdW-DF2. Other residues, or fragments that don't reach bare C, can still shut the face, so that is no sign of stability either. At 375 °C in optB88-vdW, where no growth is given, Ir starts to deposit within 200 more cycles, though perhaps not as the pure film. A functional was run so long at one temperature at most, so growth may start late at others too.", "rev-vdW-DF2": {"outcomes": {"50 to 325 °C": "no growth of Ir, with solid C favoured", "350 to 500 °C": "self-limited growth, with solid C favoured", "525 to 650 °C": "self-limited growth"}, "°C": [100, 150, 200, 250, 300, 350, 400], "Ir in a cycle": [0, 0, 0.0083, 0, 0, 1.2, 1.3], "Ir from the precursor alone, with no sink for its carbon": [0, 0, 0, 0, 0, 0, 0], "Ir from the precursor alone, if its residues can form solids, and its carbon graphite, with no barrier": [0, 0.01, 0, 0, 0, 0, 0], "C left in broken ligands by its first dose": [9.4, 9.5, 10, 11, 10, 10, 10], "at_325_°C_where_the_cycles_give_no_growth": {"left_on_each_nm2": {"CF*": 9.2, "CCF3*": 0.64, "O*": 0.051}}}, "r²SCAN+rVV10": {"outcomes": {"50 to 350 °C": "no growth of Ir, with solid C favoured", "375 to 600 °C": "self-limited growth, with solid C favoured", "625 to 650 °C": "self-limited growth"}, "°C": [100, 150, 200, 250, 300, 350, 400], "Ir in a cycle": [0, 0, 0, 0.0069, 0, 0.12, 0.81], "Ir from the precursor alone, with no sink for its carbon": [0, 0.0055, 0, 0, 0, 0, 0], "Ir from the precursor alone, if its residues can form solids, and its carbon graphite, with no barrier": [0, 0, 0, 0, 0, 0, 0], "C left in broken ligands by its first dose": [8.6, 8.9, 9.7, 9.9, 10, 10, 10], "at_350_°C_where_the_cycles_give_no_growth": {"left_on_each_nm2": {"CF*": 7.4, "C*": 1.8, "CO*": 0.06}, "most_limiting_step": "C* + F* → CF*, in the dose and purge of Ir(hfac)(CO)2. Its barrier on the bare face is 1.54 eV. Made ten times faster both ways, it raises the growth a few cycles later from 0.12 to 0.5, the most of 34 tried that pile up no residue. Over the last 20 of 200 more cycles the mean growth is 0.5 with that haste, and 0.12 without."}}, "optB88-vdW": {"outcomes": {"50 to 375 °C": "no growth of Ir, with solid C favoured", "400 to 500 °C": "self-limited growth, with solid C favoured", "525 to 650 °C": "self-limited growth"}, "°C": [100, 150, 200, 250, 300, 350, 400], "Ir in a cycle": [0, 0, 0, 0, 0, 0, 2.0], "Ir from the precursor alone, with no sink for its carbon": [0, 0, 0, 0, 0, 0, 0], "Ir from the precursor alone, if its residues can form solids, and its carbon graphite, with no barrier": [0, 0, 0, 0, 0, 0, 0], "C left in broken ligands by its first dose": [9.5, 9.4, 11, 11, 11, 11, 11], "at_375_°C_where_the_cycles_give_no_growth": {"left_on_each_nm2": {"CF*": 10, "CCF3*": 0.12}, "Ir in a cycle, as the mean of the last 20 of 200 more": 2.0}}, "RPBE": {"outcomes": {"50 to 325 °C": "no growth of Ir, with solid C favoured", "350 to 650 °C": "self-limited growth"}, "°C": [100, 150, 200, 250, 300, 350, 400], "Ir in a cycle": [0, 0, 0, 0, 0, 1.9, 1.9], "Ir from the precursor alone, with no sink for its carbon": [0, 0, 0, 0, 0, 0, 0], "Ir from the precursor alone, if its residues can form solids, and its carbon graphite, with no barrier": [0, 0, 0, 0, 0, 0, 0], "C left in broken ligands by its first dose": [6.1, 8.7, 9.3, 10, 9.7, 8.9, 8.4], "at_325_°C_where_the_cycles_give_no_growth": {"left_on_each_nm2": {"CF*": 4.1, "C*": 4.0, "CCF*": 0.057}}}, "rev-vdW-DF2, if every adsorbate crowds every other": {"50 to 375 °C": "no growth of Ir, with solid C favoured", "400 to 450 °C": "self-limited growth, with solid C favoured", "475 to 625 °C": "no growth of Ir, with solid C favoured", "650 °C": "self-limited growth, with solid C favoured"}}, "one_simulated_cycle": {"about": "Cycle 3 of rev-vdW-DF2's simulation at 375 °C, on each nm². Only the largest amounts are given.", "doses": [{"dose": "Ir(hfac)(CO)2", "gases_given_off_less_taken_up": {"CO2(g)": 2.2, "Ir(hfac)(CO)2(g)": -1.2, "CO(g)": 1.1, "HF(g)": 0.89, "H2O(g)": 0.13, "H2(g)": 0.038}, "left_after_its_purge": {"CF*": 6.4, "C*": 2.5, "CCF*": 0.079}}, {"dose": "HCOOH", "gases_given_off_less_taken_up": {"HCOOH(g)": -76000, "H2(g)": 70000, "CO2(g)": 70000, "CO(g)": 5900, "H2O(g)": 5900, "HF(g)": 6.5}, "left_after_its_purge": {"C*": 3.0, "CO*": 0.65}}]}, "simulated_window_up_to_400_°C": {"rev-vdW-DF2": "none", "r²SCAN+rVV10": "none", "optB88-vdW": "none", "RPBE": "350 to 400 °C", "agreement": "The functionals disagree on whether there is one.", "rev-vdW-DF2, if every adsorbate crowds every other": "none", "rev-vdW-DF2, if the steps whose tops weren't found have no barrier": "none", "what the precursor's own deposition leaves of each window if its carbon can also become graphite with no barrier": {"RPBE": "350 to 400 °C"}, "self-limited growth, without the window's other conditions": {"rev-vdW-DF2": "350 to 400 °C", "r²SCAN+rVV10": "375 to 400 °C", "optB88-vdW": "400 °C", "RPBE": "350 to 400 °C"}}}